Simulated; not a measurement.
{"formula": "W5Si3", "space_group": "I4/mcm", "property": "lattice thermal conductivity", "of": {"temperature_K": 600}, "method": {"name": "the phonons' Boltzmann equation with three-phonon, four-phonon and isotope scattering but none by electrons, and wave-like tunnelling between branches, on forces from r²SCAN", "program": "The DFT code, phono3py 4.13 and FourPhonon 1.3, with our own scripts for the force constants", "known_error": "In our test on six metals, against the lattice's part in published calculations that have the electrons' scattering, three came within 15% and three were about 2 to 4 times too high, and four carbides and nitrides that we checked for their high values were 4 to 9 times too high."}, "notes": ["The conductivity is a mean over directions, for the perfect lattice as it is at 0 K, whether or not that survives to this temperature.", "The force constants were fitted to the forces in 68 randomly displaced supercells, without the long-range forces of Born charges, which need a gap.", "In r²SCAN the crystal has no gap, or one of under 0.1 eV. Heat that electrons carry, which is most of a good metal's, is left out, and so is their scattering of phonons. In our test, InAs, InSb and black phosphorus, whose calculated gaps are under 0.1 eV, came within 13% of their measured conductivities. Cu, TiC and θ-TaN came within 15% of the lattice's part in published calculations that have that scattering, but W was 4 times as high. Al was about 2 to 3.5 times as high as published even without it. TiN, HfN, TaC and NbC, which were checked for their high values, were 4 to 9 times as high as published lattice parts.", "The strongest bonds set the cubic forces' share, which says little of a loosely held atom.", "The carriers' medians are weighted by the heat that each mode carries, and that of the free path needn't be the product of the other two. These medians follow whichever modes still carry the heat, so more scattering can raise them.", "Branches are counted from the lowest at each wavevector.", "The phonons' mesh has 450 wavevectors, and a listed mode's share of the heat is that of all its equivalent wavevectors together. The modes nearest Γ also stand for the longer waves that the mesh misses, so their shares, and those of the lowest frequencies, depend on the mesh.", "Tunnelling between branches is in the conductivity, and is left out of the shares of the heat and of the medians. Tunnelling isn't calculated again for any figure in grains, with one isotope or without four-phonon scattering.", "The grains' walls are taken to scatter every phonon.", "The heat capacity and the diffusivity too are the vibrations' alone.", "The supercells' electrons are smeared by 0.2 eV, which weakens any anomaly that comes from the Fermi surface.", "Wavevectors q are in the reciprocal axes of the conventional cell.", "The values leave out spin–orbit coupling."], "caution": "Some of these results are doubtful; see the notes after them.", "values": {"conductivity_W_per_m_K": 6.0, "conductivity_by_axis_W_per_m_K": {"a": 5.6, "b": 5.6, "c": 6.7}, "isotopically_pure_conductivity_W_per_m_K": 6.1, "conductivity_in_100_nm_grains_W_per_m_K": 4.3, "lattice_thermal_diffusivity_mm2_per_s": 2.1, "isochoric_heat_capacity_MJ_per_m3_K": 2.81, "heat_carriers": {"median_free_path_nm": 31, "median_speed_km_per_s": 2.8, "median_lifetime_ps": 12, "percent_of_heat_capacity_that_carries_half_the_heat": 1.3}, "frequency_below_which_heat_is_carried_cm-1": {"50%": 74, "90%": 176}, "percent_of_heat_by_frequency_cm-1": {"0 to 50": 22, "50 to 100": 54, "100 to 150": 10, "150 to 200": 6, "200 to 250": 3, "250 to 300": 0, "300 to 350": 2, "over 350": 4}, "percent_of_heat_by_branch": {"1": 18, "2": 19, "3": 31, "4": 7, "5": 2, "6": 1, "7 to 48": 23}, "modes_that_carry_the_most_heat": [{"branch": 3, "at": "q = (1/5, 0, 1/9)", "equivalent_wavevectors": 8, "frequency_cm-1": 55, "speed_km_per_s": 5.0, "lifetime_ps": 24, "percent_of_heat": 5.4}, {"branch": 3, "at": "q = (1/5, 0, 0)", "equivalent_wavevectors": 4, "frequency_cm-1": 40, "speed_km_per_s": 5.6, "lifetime_ps": 32, "percent_of_heat": 5.1}, {"branch": 3, "at": "q = (1/5, 1/5, 1/9)", "equivalent_wavevectors": 8, "frequency_cm-1": 67, "speed_km_per_s": 4.9, "lifetime_ps": 21, "percent_of_heat": 3.9}, {"branch": 3, "at": "q = (2/5, 1/5, 0)", "equivalent_wavevectors": 8, "frequency_cm-1": 85, "speed_km_per_s": 4.4, "lifetime_ps": 26, "percent_of_heat": 3.5}, {"branch": 4, "at": "q = (2/5, 1/5, 1/9)", "equivalent_wavevectors": 16, "frequency_cm-1": 90, "speed_km_per_s": 3.7, "lifetime_ps": 14, "percent_of_heat": 2.7}, {"branch": 3, "at": "q = (1/5, 1/5, 0)", "equivalent_wavevectors": 4, "frequency_cm-1": 57, "speed_km_per_s": 5.4, "lifetime_ps": 19, "percent_of_heat": 2.4}, {"branch": 3, "at": "q = (2/5, 0, 1/9)", "equivalent_wavevectors": 8, "frequency_cm-1": 83, "speed_km_per_s": 4.4, "lifetime_ps": 18, "percent_of_heat": 2.4}, {"branch": 3, "at": "q = (2/5, 0, 0)", "equivalent_wavevectors": 4, "frequency_cm-1": 77, "speed_km_per_s": 4.8, "lifetime_ps": 28, "percent_of_heat": 2.4}], "heat_capacity_weighted_anharmonic_linewidth_percent_of_frequency": 1.4, "cubic_forces_at_classical_thermal_displacements_percent_of_harmonic": 16, "four_phonon_percent_of_heat_carrying_phonons_scattering": 9, "tunnelling_percent_of_conductivity": 6}, "structure": {"cell": {"a": 9.618, "c": 4.941}, "sites": [["W", "4b", 0, 0.5, 0.25], ["W", "16k", 0.0755, 0.2236, 0], ["Si", "4a", 0, 0, 0.25], ["Si", "8h", 0.1678, 0.6678, 0]], "relaxed_in": "r²SCAN", "starting_structure": "a calculated one from the Materials Project"}, "ground_state": {"method": "r²SCAN", "program": "dft", "energy_above_hull_meV_per_atom": 20, "magnetic_order": "none"}, "notes_on_the_results": {"notes": ["Its phonons live so long that scattering by electrons, which is left out, may well dominate. So the conductivity may be several times too high, and fall too fast with temperature.", "The conductivity would be 11% higher without four-phonon scattering, and 1% lower in the relaxation-time approximation.", "Our own correction for the longest sound waves, which phono3py's mesh samples poorly, gives 10% of the conductivity.", "A separate calculation of its harmonic spectrum, by frozen waves, found no imaginary mode at its own wavevectors."]}, "run_times": {"this_property": ["Drawing of randomly displaced supercells: 1 s on 4 vCPUs (Intel Xeon).", "r²SCAN single point, 72 runs: from 20 s (48 atoms, 3×3×3 k-mesh) to 2.6 min (80 atoms, 4×4×4 k-mesh) on 16 vCPUs, summing to 60 min.", "phono3py and FourPhonon, phonon Boltzmann transport with three-phonon scattering and randomly sampled four-phonon processes, after a fit of force constants to given forces (16 atoms, 450 three-phonon q-points): 2.0 min on 16 vCPUs (AMD EPYC).", "Together these used 17 vCPU-hours."]}}